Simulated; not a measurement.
{"material": "amorphous SiO₂/largely crystalline HfO₂ with an oxide layer of 75% Ti and 25% Te", "family": "dipole layers between amorphous silica and largely crystalline hafnia", "design": {"dopant": "Ti", "codopant": "Te", "share": 25}, "added_cations_1e14_per_cm2": {"Te": 1.81, "Ti": 5.44}, "method": "Learned potentials made this structure. NEP89 quenched the two films, and PET-MAD relaxed them, and then, with every mass set to 25 u, melted the middle of the stack at 5000 K, held it at 3200 K for 4.5 ps, cooled it to 1400 K in 9 ps and then to 100 K, and relaxed it. r²SCAN at 500 eV (PAW, Γ point, dipole correction) then relaxed it for up to 12 steps, towards 0.12 eV/Å. Atoms tagged 0 stayed where the potentials put them, and those tagged 2 moved as one body. The undoped stacks' and crystalline oxides' values were calculated beforehand in the DFT code, with the same PAW files. A threshold shift is the vacuum step of a blank, which is the same stack with a layer of HfO₂, less this stack's.", "check_against_measurements": "This method missed its check: for six elements, differences between mean shifts were 0.32 V off, where 0.25 was allowed and predicting no change gives 0.44. That supports a large change's direction, and not its size. The other quantities are unchecked. No measured shift was compared for Te. Measured with Ti alone, in other stacks: about +0.25 V for 1 nm of its oxide (Maeng et al., Applied Physics Letters 96, 082905, 2010).", "limits": "There is no silicon channel, gate metal or fixed charge, and the layer was put at the interface by hand. The potentials have no explicit long-range electrostatics. PET-MAD's energies favour large dipoles more than r²SCAN's do, so it probably exaggerates differences between layers. The slab's free faces can set its gap. The melt's height is fixed by an assumed volume for each oxide, which the added thickness mostly repeats.", "note": "This is one small glass. Its step scatters from glass to glass by 0.6 to 1.2 V, depending on the layer, so only the mean of many is a prediction. A state's shares are as the DFT code divides it among the atoms, and another division would give other shares.", "zero_of_the_shifts": "The blank only adds HfO₂ to HfO₂, which should shift nothing, yet its vacuum step lies 0.26 ± 0.05 V from that of the stack with no layer, for an unknown cause. So the zero of these shifts is unsure by about that much, and those from the blank were mostly more negative than the measured ones.", "threshold_shift_of_all_cells_V": {"mean": -0.373, "standard_error": 0.063, "cells": 126, "mean_from_the_stack_with_no_layer": -0.104}, "r2SCAN": {"vacuum_step_hafnia_less_silica_eV": -0.633, "slab_gap_eV": 3.27, "highest_filled_state_shares": {"O": 0.95, "Si": 0.0, "Hf": 0.05, "Te": 0.0, "Ti": 0.0}, "lowest_empty_state_shares": {"O": 0.22, "Si": 0.0, "Hf": 0.03, "Te": 0.04, "Ti": 0.7}, "threshold_shift_V": -1.197, "largest_force_left_eV_per_angstrom": 0.092, "dopants": {"Te": {"effective_coordination_number": 3.53, "oxygen_bond_angstrom": 1.924, "share_of_its_oxygens_on_Si": 0.33, "share_of_its_oxygens_on_Hf": 0.17}, "Ti": {"effective_coordination_number": 4.07, "oxygen_bond_angstrom": 1.847, "share_of_its_oxygens_on_Si": 0.26, "share_of_its_oxygens_on_Hf": 0.52}}, "Si_O_Si_bridges": 44, "oxygens_on_one_Si": 8, "O_O_bonds": 0}, "structure_from_the_learned_potentials": {"cell_angstrom": [10.5, 10.5, 29.0], "elements": "O O Si O O Si O O O O Si Si O Si O O Si Si Si O Si O O O Si Si O O O O Si Si O O O O Si O O O O O Si O Si Si O Si O O O O Si O O O O O O O O Si O Si Si Si O O Si O O O O O Hf O O O O O O Hf Hf Hf Hf O Hf Hf O O O O O O O Hf O Hf O O O O O O Hf O Hf Hf O O Hf O Hf O O O O O Hf Hf Hf O O Hf O O O Hf O O O Hf Hf O O Hf O O O O Hf Hf O O O O Te O O Ti Ti Ti O O Ti O O O O O Te O O O Ti Ti O O", "tags": "100111001101111001110010100101000110100000010100001100010110011111110101211221212111122111112222212112211222112221221111111122221112212212112222111111111111111111111111", "positions_angstrom": [[10.486, 3.692, 11.505], [4.109, 6.675, 7.366], [1.584, 4.051, 7.89], [10.45, 1.302, 10.472], [6.836, 5.515, 11.588], [1.321, 4.543, 11.083], [2.352, 7.379, 5.613], [8.678, 5.124, 7.507], [3.293, 2.194, 9.915], [8.782, 3.287, 9.587], [1.629, 8.667, 6.334], [9.515, 2.577, 10.842], [0.978, 9.559, 16.364], [1.852, 8.89, 9.508], [5.17, 8.682, 10.982], [1.655, 8.47, 7.96], [7.398, 9.168, 8.423], [4.369, 7.614, 14.057], [6.149, 9.936, 10.805], [2.704, 4.029, 11.702], [3.836, 0.393, 6.191], [2.869, 3.189, 7.422], [2.918, 0.57, 14.755], [0.127, 3.354, 7.725], [3.951, 7.632, 11.192], [7.943, 5.652, 6.143], [7.91, 9.407, 5.323], [0.507, 9.233, 10.362], [6.96, 10.434, 7.502], [2.67, 7.719, 10.224], [5.672, 6.67, 7.786], [6.789, 10.482, 5.882], [5.194, 10.15, 5.641], [2.751, 10.197, 9.75], [5.999, 2.463, 16.307], [5.534, 3.272, 6.548], [0.314, 10.486, 11.387], [0.074, 8.82, 5.846], [6.182, 8.06, 8.482], [6.534, 6.389, 6.455], [7.602, 4.289, 5.27], [2.514, 9.981, 5.94], [3.943, 3.288, 6.192], [5.298, 0.569, 10.043], [9.007, 8.393, 6.048], [2.495, 1.243, 13.332], [3.984, 0.674, 7.797], [2.973, 6.073, 6.36], [8.116, 2.613, 7.173], [3.692, 1.853, 5.438], [9.482, 10.213, 12.29], [1.527, 4.532, 9.482], [9.042, 3.619, 8.021], [3.614, 4.779, 5.538], [7.008, 1.477, 5.237], [4.478, 6.171, 10.818], [8.846, 6.849, 5.496], [0.988, 5.947, 11.914], [8.428, 2.083, 11.951], [8.65, 8.45, 7.647], [5.913, 5.393, 8.754], [3.845, 0.791, 9.367], [6.765, 10.475, 12.186], [8.18, 0.63, 12.667], [3.803, 2.93, 11.27], [5.697, 5.184, 10.444], [1.577, 2.501, 13.708], [5.187, 3.673, 10.841], [7.038, 2.917, 6.007], [7.519, 9.624, 9.95], [1.665, 5.462, 7.112], [1.596, 0.237, 12.361], [0.528, 6.001, 23.756], [3.382, 1.901, 17.63], [2.683, 4.225, 19.625], [8.168, 7.742, 21.748], [5.448, 0.747, 21.943], [6.802, 2.661, 19.646], [8.212, 2.49, 23.702], [1.475, 9.3, 19.644], [0.523, 2.501, 23.761], [5.337, 9.351, 18.147], [2.746, 7.721, 19.605], [0.127, 5.861, 18.307], [5.406, 5.961, 18.555], [0.521, 9.504, 23.763], [6.92, 4.241, 23.329], [8.036, 7.716, 19.642], [9.277, 9.488, 20.117], [6.687, 4.48, 17.736], [4.044, 9.543, 20.056], [6.87, 7.361, 17.762], [8.168, 4.239, 21.744], [8.212, 9.487, 23.708], [5.447, 4.246, 21.939], [1.67, 7.752, 23.334], [0.198, 0.749, 21.945], [2.834, 0.788, 19.554], [2.918, 7.758, 21.747], [4.065, 2.465, 20.067], [4.271, 7.585, 18.217], [8.168, 0.738, 21.749], [5.447, 7.75, 21.941], [9.349, 4.205, 18.201], [5.288, 2.671, 18.149], [0.196, 7.751, 21.947], [4.332, 2.497, 22.228], [6.919, 7.742, 23.332], [3.42, 9.977, 17.532], [7.945, 0.586, 14.257], [1.668, 0.751, 23.337], [8.217, 5.986, 23.702], [9.583, 2.496, 22.231], [5.831, 0.758, 18.601], [5.771, 2.495, 23.756], [2.964, 9.503, 23.707], [4.096, 5.986, 20.161], [0.667, 2.145, 16.261], [7.997, 4.256, 19.64], [10.443, 9.654, 18.39], [0.096, 2.535, 18.446], [1.303, 4.213, 18.086], [6.813, 9.311, 19.617], [7.701, 0.762, 19.651], [2.919, 4.25, 21.743], [2.969, 6.002, 23.698], [2.966, 2.505, 23.705], [9.585, 5.996, 22.23], [9.128, 0.754, 18.2], [0.375, 4.54, 14.466], [6.828, 5.979, 19.964], [9.581, 9.498, 22.234], [6.917, 0.742, 23.334], [9.384, 7.887, 18.09], [5.775, 5.995, 23.753], [4.336, 5.998, 22.225], [9.386, 6.027, 20.026], [0.197, 4.246, 21.945], [1.583, 6.042, 19.825], [9.293, 2.499, 20.111], [1.673, 4.249, 23.332], [4.331, 9.499, 22.232], [5.77, 9.495, 23.76], [2.918, 0.756, 21.75], [7.348, 5.824, 15.167], [3.478, 7.855, 12.717], [10.378, 6.077, 13.5], [3.467, 7.927, 15.36], [4.132, 4.421, 18.18], [2.455, 0.685, 16.572], [1.743, 7.985, 15.962], [7.082, 3.788, 15.834], [1.621, 7.253, 17.608], [6.187, 9.8, 16.388], [6.465, 5.419, 13.501], [3.787, 1.804, 12.462], [5.74, 8.482, 14.011], [8.347, 8.438, 15.267], [6.477, 3.77, 13.982], [4.83, 6.047, 13.948], [10.323, 2.629, 14.655], [9.803, 6.183, 16.379], [1.533, 2.486, 19.914], [0.984, 7.262, 14.382], [8.255, 7.039, 16.378], [6.964, 9.579, 14.867], [8.751, 3.237, 15.769], [1.228, 0.778, 18.192]]}, "structure_after_r2SCAN": {"cell_angstrom": [10.5, 10.5, 29.0], "elements": "O O Si O O Si O O O O Si Si O Si O O Si Si Si O Si O O O Si Si O O O O Si Si O O O O Si O O O O O Si O Si Si O Si O O O O Si O O O O O O O O Si O Si Si Si O O Si O O O O O Hf O O O O O O Hf Hf Hf Hf O Hf Hf O O O O O O O Hf O Hf O O O O O O Hf O Hf Hf O O Hf O Hf O O O O O Hf Hf Hf O O Hf O O O Hf O O O Hf Hf O O Hf O O O O Hf Hf O O O O Te O O Ti Ti Ti O O Ti O O O O O Te O O O Ti Ti O O", "tags": "100111001101111001110010100101000110100000010100001100010110011111110101211221212111122111112222212112211222112221221111111122221112212212112222111111111111111111111111", "positions_angstrom": [[10.575, 3.576, 11.509], [4.109, 6.675, 7.366], [1.584, 4.051, 7.89], [10.438, 1.263, 10.36], [6.894, 5.544, 11.486], [1.359, 4.527, 11.098], [2.352, 7.379, 5.613], [8.678, 5.124, 7.507], [3.33, 2.186, 9.867], [8.799, 3.324, 9.586], [1.629, 8.667, 6.334], [9.553, 2.557, 10.79], [1.062, 9.512, 16.11], [1.881, 8.866, 9.501], [5.203, 8.643, 10.928], [1.655, 8.47, 7.96], [7.398, 9.168, 8.423], [4.509, 7.521, 13.929], [6.173, 9.902, 10.805], [2.757, 3.984, 11.683], [3.836, 0.393, 6.191], [2.869, 3.189, 7.422], [3.083, 0.323, 14.538], [0.127, 3.354, 7.725], [3.978, 7.599, 11.142], [7.943, 5.652, 6.143], [7.91, 9.407, 5.323], [0.519, 9.201, 10.313], [6.96, 10.434, 7.502], [2.692, 7.678, 10.185], [5.672, 6.67, 7.786], [6.789, 10.482, 5.882], [5.194, 10.15, 5.641], [2.796, 10.16, 9.752], [6.237, 2.315, 16.038], [5.534, 3.272, 6.548], [0.33, 10.474, 11.298], [0.074, 8.82, 5.846], [6.182, 8.06, 8.482], [6.534, 6.389, 6.455], [7.602, 4.289, 5.27], [2.514, 9.981, 5.94], [3.943, 3.288, 6.192], [5.333, 0.545, 10.044], [9.007, 8.393, 6.048], [2.653, 1.119, 13.192], [3.984, 0.674, 7.797], [2.973, 6.073, 6.36], [8.116, 2.613, 7.173], [3.692, 1.853, 5.438], [9.522, 10.212, 12.228], [1.545, 4.515, 9.483], [9.042, 3.619, 8.021], [3.614, 4.779, 5.538], [7.008, 1.477, 5.237], [4.489, 6.128, 10.8], [8.846, 6.849, 5.496], [0.966, 5.884, 11.921], [8.428, 2.063, 11.86], [8.65, 8.45, 7.647], [5.913, 5.393, 8.754], [3.877, 0.765, 9.369], [6.808, 10.405, 12.209], [8.234, 0.636, 12.61], [3.86, 2.91, 11.22], [5.722, 5.17, 10.412], [1.862, 2.409, 13.699], [5.242, 3.654, 10.803], [7.038, 2.917, 6.007], [7.546, 9.617, 9.948], [1.665, 5.462, 7.112], [1.633, 0.238, 12.236], [0.647, 5.889, 23.438], [3.509, 1.823, 17.283], [2.818, 4.119, 19.308], [8.288, 7.63, 21.429], [5.567, 0.635, 21.624], [6.932, 2.556, 19.325], [8.332, 2.378, 23.384], [1.581, 9.188, 19.363], [0.642, 2.389, 23.443], [5.428, 9.252, 17.86], [2.858, 7.62, 19.313], [0.276, 5.765, 17.994], [5.524, 5.858, 18.248], [0.64, 9.392, 23.444], [7.04, 4.13, 23.011], [8.152, 7.609, 19.337], [9.389, 9.362, 19.794], [6.821, 4.378, 17.441], [4.168, 9.428, 19.759], [6.987, 7.284, 17.463], [8.288, 4.127, 21.426], [8.332, 9.375, 23.39], [5.567, 4.135, 21.621], [1.79, 7.64, 23.015], [0.317, 0.637, 21.627], [2.964, 0.673, 19.269], [3.038, 7.646, 21.428], [4.192, 2.355, 19.742], [4.39, 7.48, 17.943], [8.288, 0.626, 21.431], [5.567, 7.638, 21.623], [9.477, 4.134, 17.867], [5.432, 2.566, 17.837], [0.315, 7.639, 21.628], [4.452, 2.385, 21.91], [7.038, 7.63, 23.014], [3.475, 9.887, 17.323], [8.035, 0.609, 14.196], [1.788, 0.64, 23.018], [8.337, 5.874, 23.384], [9.703, 2.384, 21.913], [5.926, 0.65, 18.305], [5.891, 2.383, 23.438], [3.083, 9.391, 23.389], [4.21, 5.863, 19.842], [0.754, 1.998, 16.036], [8.124, 4.158, 19.321], [10.572, 9.554, 18.085], [0.228, 2.449, 18.153], [1.44, 4.123, 17.761], [6.926, 9.202, 19.301], [7.814, 0.649, 19.341], [3.038, 4.138, 21.425], [3.088, 5.89, 23.379], [3.085, 2.393, 23.387], [9.705, 5.884, 21.912], [9.23, 0.632, 17.893], [0.706, 4.416, 14.346], [6.945, 5.874, 19.655], [9.701, 9.386, 21.916], [7.036, 0.63, 23.016], [9.501, 7.745, 17.756], [5.894, 5.883, 23.435], [4.455, 5.886, 21.907], [9.51, 5.93, 19.696], [0.317, 4.134, 21.627], [1.688, 5.925, 19.513], [9.412, 2.404, 19.786], [1.792, 4.137, 23.013], [4.45, 9.387, 21.914], [5.89, 9.383, 23.442], [3.038, 0.644, 21.432], [7.455, 5.789, 14.978], [3.539, 7.842, 12.668], [10.511, 6.02, 13.667], [3.759, 7.94, 15.285], [4.272, 4.308, 17.868], [2.542, 0.62, 16.319], [1.996, 8.007, 15.774], [7.249, 3.693, 15.568], [1.737, 7.21, 17.37], [6.187, 9.707, 16.056], [6.52, 5.426, 13.364], [3.93, 1.708, 12.337], [5.948, 8.252, 13.743], [8.445, 8.428, 15.012], [6.567, 3.75, 13.781], [4.846, 5.925, 13.849], [10.544, 2.571, 14.401], [9.978, 6.167, 15.919], [1.664, 2.409, 19.608], [1.337, 7.158, 14.262], [8.372, 7.04, 16.107], [7.027, 9.535, 14.575], [8.952, 3.275, 15.399], [1.338, 0.684, 17.962]]}, "run_times": ["melt and quench of 2 cells with the learned potential PET-MAD, 64 runs (168 atoms): 2,744 to 5,994 s each on 4 vCPUs (AMD EPYC, Intel Xeon).", "r²SCAN relaxation, 128 runs (168 atoms): 97 to 1,153 s each on 16 vCPUs (AMD EPYC, Intel Xeon).", "HSE06 single point, 4 runs (168 atoms): 422 to 689 s each on 16 vCPUs (AMD EPYC, Intel Xeon)."]}